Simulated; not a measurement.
{"formula": "Na3CrV3Se8", "space_group": "R-3m", "property": "band gap", "method": {"name": "HSE06, without phonons or spin–orbit coupling", "program": "dft", "known_error": "In our tests HSE06 left no gap in two magnets that are measured to have one of about 1 eV or more."}, "notes": ["The calculation keeps the crystal's symmetry, so it could miss a gap that needs orbitals or charges to order, or atoms to pair.", "The remaining notes are on the crystal's structure and ground state.", "Without a U, r²SCAN can turn an insulating sulfide or selenide with moments into a metal, as r²SCAN did GaV₄S₈ in our tests, though most such metals had no gap in HSE06 either.", "r²SCAN can give a metal moments that are too large, or that the real one lacks, and can choose the wrong order."], "caution": "Some of these results are doubtful; see the notes after them.", "structure": {"cell": {"a": 7.355, "c": 20.939}, "sites": [["Na", "9d", 0.5, 0, 0.5], ["Cr", "3a", 0, 0, 0], ["V", "9e", 0.5, 0, 0], ["Se", "6c", 0, 0, 0.2646], ["Se", "18h", 0.1665, 0.8335, 0.5984]], "relaxed_in": "r²SCAN", "starting_structure": "a calculated one from the Alexandria database"}, "values": {"band_gap_eV": 0.0}, "ground_state": {"method": "r²SCAN", "program": "dft", "energy_above_hull_meV_per_atom": 24, "band_gap_eV": 0.0, "magnetic_order": "ferromagnetic", "kind_of_order_is_decided_in_this_method": false}, "notes_on_the_results": {"notes": ["It isn't counted as a half-metal in HSE06: the minority spin has a gap of 1.77 eV, but the Fermi level lies at or beyond its lower edge.", "HSE06's state is the lower of two that were found with the d or f orbitals filled differently, by 2 meV per atom.", "The remaining notes are on the crystal's structure and ground state.", "The magnetic order is undecided, since the lowest states are too close to rank with confidence."]}, "run_times": {"this_property": ["HSE06 single point with band energies (15 atoms, 4×4×4 k-mesh, bands at 4 k-points, spin-polarised): 2.3 min on 16 vCPUs (Intel Xeon).", "HSE06 single point with band energies (15 atoms, 4×4×4 k-mesh, bands at 4 k-points, spin-polarised): 2.2 min on 32 vCPUs (Intel Xeon).", "PBEsol+U single point, 6 runs (15 atoms, 2×2×2 k-mesh, spin-polarised): 8 to 21 s each on 4 vCPUs (Intel Xeon), summing to 95 s.", "PBEsol+U search for the lowest filling of the orbitals (15 atoms, 2×2×2 k-mesh, spin-polarised, light settings): 3.2 min on 4 vCPUs (Intel Xeon).", "Together these used 2.1 vCPU-hours."]}}